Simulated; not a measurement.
{"series": "The ions of La(OEt)2X, in the gas", "what_changes": "the ligand X", "about": "These values are gathered from the members' own records, and the series may have further members that aren't given here. A pair of members is compared in the methods that have both. The methods disagree on it if two put it in opposite orders, each by more than any stated margin, and it's otherwise too close to tell if one is within that margin. Signs are counted likewise. A percentage is null where the mean size is within the margin. Agreement between methods doesn't show that they're right.", "quantities": [{"quantity": "the vertical ionisation energy, in eV", "methods_and_checks": ["Single points in PySCF, in a triple-zeta basis with diffuse functions (quadruple zeta for CCSD(T)), on ωB97X-D3(BJ) structures, with a shared spin–orbit shift and, unless the value is vertical, zero-point energy. A member may never have been made. The check that follows covers only the members that are marked as within it. On 24 measured vertical ionisation energies of transition metals' compounds (d⁰ and d¹⁰ halides and oxides, metallocenes and two carbonyls), ωB97M-V is off by a mean of 0.22 eV (2.3%), which passes the limit of 5% that was set beforehand, as do its trends."], "members": [{"member": "LaH(OEt)2 (X = H)", "ωB97M-V": 8.29, "PBE0-D3(BJ)": 7.94, "r²SCAN-D4": 7.66, "B2GP-PLYP-D3(BJ)": 8.01, "CCSD(T)": 8.12}, {"member": "La(NH2)(OEt)2 (X = NH2, amido)", "ωB97M-V": 8.39, "PBE0-D3(BJ)": 8.07, "r²SCAN-D4": 7.73, "B2GP-PLYP-D3(BJ)": 8.32, "CCSD(T)": 8.39}, {"member": "La(OH)(OEt)2 (X = OH, hydroxo)", "ωB97M-V": 9.12, "PBE0-D3(BJ)": 8.62, "r²SCAN-D4": 8.23, "B2GP-PLYP-D3(BJ)": 9.22, "CCSD(T)": 9.28}, {"member": "La(OEt)3 (X = OEt, ethoxo)", "ωB97M-V": 9.03, "PBE0-D3(BJ)": 8.42, "r²SCAN-D4": 7.95, "B2GP-PLYP-D3(BJ)": 9.11}], "agreement": {"margin": 0.05, "all methods": {"on_each_member's_sign": {"agree": 4, "disagree": 0}, "on_each_pair's_order": {"agree": 6, "disagree": 0}}, "PBE0-D3(BJ) against ωB97M-V": {"on_each_member's_sign": {"agree": 4, "disagree": 0}, "on_each_pair's_order": {"agree": 6, "disagree": 0}, "mean_difference": -0.445, "mean_absolute_difference_as_percent_of_the_mean_size": 5.1, "mean_absolute_difference_in_changes_between_members_as_percent_of_their_mean_size": 32.6}, "r²SCAN-D4 against ωB97M-V": {"on_each_member's_sign": {"agree": 4, "disagree": 0}, "on_each_pair's_order": {"agree": 6, "disagree": 0}, "mean_difference": -0.815, "mean_absolute_difference_as_percent_of_the_mean_size": 9.4, "mean_absolute_difference_in_changes_between_members_as_percent_of_their_mean_size": 50.5}, "B2GP-PLYP-D3(BJ) against ωB97M-V": {"on_each_member's_sign": {"agree": 4, "disagree": 0}, "on_each_pair's_order": {"agree": 6, "disagree": 0}, "mean_difference": -0.0425, "mean_absolute_difference_as_percent_of_the_mean_size": 1.5, "mean_absolute_difference_in_changes_between_members_as_percent_of_their_mean_size": 41.2}, "CCSD(T) against ωB97M-V": {"on_each_member's_sign": {"agree": 3, "disagree": 0}, "on_each_pair's_order": {"agree": 3, "disagree": 0}, "mean_difference": -0.00333, "mean_absolute_difference_as_percent_of_the_mean_size": 1.3, "mean_absolute_difference_in_changes_between_members_as_percent_of_their_mean_size": 39.8}}}, {"quantity": "the adiabatic ionisation energy, in eV", "methods_and_checks": ["Single points in PySCF, in a triple-zeta basis with diffuse functions (quadruple zeta for CCSD(T)), on ωB97X-D3(BJ) structures, with a shared spin–orbit shift and, unless the value is vertical, zero-point energy. A member may never have been made. Each ion has the lowest form that any start reached. Other isomers weren't searched for, and may lie lower. The check that follows covers only the members that are marked as within it. On 23 measured adiabatic ionisation energies of transition metals' compounds (small oxides, carbonyls, Cp compounds and three monofluorides), ωB97M-V is off by a mean of 0.22 eV (2.9%), which passes the limit of 5% that was set beforehand, as do its trends."], "members": [{"member": "LaH(OEt)2 (X = H)", "note": "LaH(OEt)2⁺ has 1 new O–H contact at a bonding distance (0.97 Å). So this value isn't comparable with an intact ion's.", "ωB97M-V": 6.85, "PBE0-D3(BJ)": 6.69, "r²SCAN-D4": 6.7, "B2GP-PLYP-D3(BJ)": 6.7, "CCSD(T)": 6.79}, {"member": "La(NH2)(OEt)2 (X = NH2, amido)", "ωB97M-V": 7.48, "PBE0-D3(BJ)": 7.35, "r²SCAN-D4": 7.24, "B2GP-PLYP-D3(BJ)": 7.4, "CCSD(T)": 7.44}, {"member": "La(OH)(OEt)2 (X = OH, hydroxo)", "ωB97M-V": 8.18, "PBE0-D3(BJ)": 8.03, "r²SCAN-D4": 7.92, "B2GP-PLYP-D3(BJ)": 8.27, "CCSD(T)": 8.34}, {"member": "La(OEt)3 (X = OEt, ethoxo)", "ωB97M-V": 8.07, "PBE0-D3(BJ)": 7.92, "r²SCAN-D4": 7.79, "B2GP-PLYP-D3(BJ)": 8.15}], "agreement": {"margin": 0.05, "all methods": {"on_each_member's_sign": {"agree": 4, "disagree": 0}, "on_each_pair's_order": {"agree": 6, "disagree": 0}}, "PBE0-D3(BJ) against ωB97M-V": {"on_each_member's_sign": {"agree": 4, "disagree": 0}, "on_each_pair's_order": {"agree": 6, "disagree": 0}, "mean_difference": -0.148, "mean_absolute_difference_as_percent_of_the_mean_size": 1.9, "mean_absolute_difference_in_changes_between_members_as_percent_of_their_mean_size": 2.0}, "r²SCAN-D4 against ωB97M-V": {"on_each_member's_sign": {"agree": 4, "disagree": 0}, "on_each_pair's_order": {"agree": 6, "disagree": 0}, "mean_difference": -0.232, "mean_absolute_difference_as_percent_of_the_mean_size": 3.0, "mean_absolute_difference_in_changes_between_members_as_percent_of_their_mean_size": 9.0}, "B2GP-PLYP-D3(BJ) against ωB97M-V": {"on_each_member's_sign": {"agree": 4, "disagree": 0}, "on_each_pair's_order": {"agree": 6, "disagree": 0}, "mean_difference": -0.015, "mean_absolute_difference_as_percent_of_the_mean_size": 1.3, "mean_absolute_difference_in_changes_between_members_as_percent_of_their_mean_size": 19.2}, "CCSD(T) against ωB97M-V": {"on_each_member's_sign": {"agree": 3, "disagree": 0}, "on_each_pair's_order": {"agree": 3, "disagree": 0}, "mean_difference": 0.02, "mean_absolute_difference_as_percent_of_the_mean_size": 1.2, "mean_absolute_difference_in_changes_between_members_as_percent_of_their_mean_size": 16.5}}}, {"quantity": "the adiabatic electron affinity, in eV", "methods_and_checks": ["Single points in PySCF, in a triple-zeta basis with diffuse functions (quadruple zeta for CCSD(T)), on ωB97X-D3(BJ) structures, with a shared spin–orbit shift and, unless the value is vertical, zero-point energy. A member may never have been made. Each ion has the lowest form that any start reached. Other isomers weren't searched for, and may lie lower. The check that follows covers only the members that are marked as within it. On 36 measured adiabatic electron affinities of transition metals' compounds (mostly oxides and carbonyls, with only two halides), ωB97M-V is off by a mean of 0.20 eV (9.8%), which passes the limit of 12% that was set beforehand, as do its trends."], "members": [{"member": "LaH(OEt)2 (X = H)", "ωB97M-V": 0.43, "PBE0-D3(BJ)": 0.58, "r²SCAN-D4": 0.59, "B2GP-PLYP-D3(BJ)": 0.53, "CCSD(T)": 0.58}, {"member": "La(NH2)(OEt)2 (X = NH2, amido)", "ωB97M-V": 0.28, "PBE0-D3(BJ)": 0.44, "r²SCAN-D4": 0.45, "B2GP-PLYP-D3(BJ)": 0.39}, {"member": "La(OH)(OEt)2 (X = OH, hydroxo)", "ωB97M-V": 0.3, "PBE0-D3(BJ)": 0.45, "r²SCAN-D4": 0.46, "B2GP-PLYP-D3(BJ)": 0.41, "CCSD(T)": 0.45}, {"member": "La(OEt)3 (X = OEt, ethoxo)", "ωB97M-V": 0.35, "PBE0-D3(BJ)": 0.51, "r²SCAN-D4": 0.51, "B2GP-PLYP-D3(BJ)": 0.46}], "agreement": {"margin": 0.05, "all methods": {"on_each_member's_sign": {"agree": 4, "disagree": 0}, "on_each_pair's_order": {"agree": 4, "disagree": 0, "too_close_to_tell": 2}}, "PBE0-D3(BJ) against ωB97M-V": {"on_each_member's_sign": {"agree": 4, "disagree": 0}, "on_each_pair's_order": {"agree": 4, "disagree": 0, "too_close_to_tell": 2}, "mean_difference": 0.155, "mean_absolute_difference_as_percent_of_the_mean_size": 45.6, "mean_absolute_difference_in_changes_between_members_as_percent_of_their_mean_size": 8.0}, "r²SCAN-D4 against ωB97M-V": {"on_each_member's_sign": {"agree": 4, "disagree": 0}, "on_each_pair's_order": {"agree": 4, "disagree": 0, "too_close_to_tell": 2}, "mean_difference": 0.163, "mean_absolute_difference_as_percent_of_the_mean_size": 47.8, "mean_absolute_difference_in_changes_between_members_as_percent_of_their_mean_size": 6.0}, "B2GP-PLYP-D3(BJ) against ωB97M-V": {"on_each_member's_sign": {"agree": 4, "disagree": 0}, "on_each_pair's_order": {"agree": 4, "disagree": 0, "too_close_to_tell": 2}, "mean_difference": 0.108, "mean_absolute_difference_as_percent_of_the_mean_size": 31.6, "mean_absolute_difference_in_changes_between_members_as_percent_of_their_mean_size": 6.0}, "CCSD(T) against ωB97M-V": {"on_each_member's_sign": {"agree": 2, "disagree": 0}, "on_each_pair's_order": {"agree": 1, "disagree": 0}, "mean_difference": 0.15, "mean_absolute_difference_as_percent_of_the_mean_size": 41.1, "mean_absolute_difference_in_changes_between_members_as_percent_of_their_mean_size": 0.0}}}, {"quantity": "the peak of the total cross section for ionisation by electrons, in Å²", "methods_and_checks": ["The binary-encounter-Bethe (BEB) model, on PySCF's Hartree–Fock orbitals with its threshold moved to DFT's ionisation energy, or on G₀W₀'s levels from ωB97X-D3(BJ). Both have core potentials beyond Ne. On 1 measured peak cross section of a transition metal's compound, BEB on Hartree–Fock's levels is off by 0.30 Å² (2.0%), but that is too few to judge."], "members": [{"member": "LaH(OEt)2 (X = H)", "BEB on Hartree–Fock's levels": 19.8, "BEB on G₀W₀'s levels": 22.7}, {"member": "La(NH2)(OEt)2 (X = NH2, amido)", "BEB on Hartree–Fock's levels": 22.0, "BEB on G₀W₀'s levels": 25.3}, {"member": "La(OH)(OEt)2 (X = OH, hydroxo)", "BEB on Hartree–Fock's levels": 21.7, "BEB on G₀W₀'s levels": 24.3}, {"member": "La(OEt)3 (X = OEt, ethoxo)", "BEB on Hartree–Fock's levels": 26.5, "BEB on G₀W₀'s levels": 30.3}], "agreement": {"BEB on G₀W₀'s levels against BEB on Hartree–Fock's levels": {"on_each_member's_sign": {"agree": 4, "disagree": 0}, "on_each_pair's_order": {"agree": 6, "disagree": 0}, "mean_difference": 3.15, "mean_absolute_difference_as_percent_of_the_mean_size": 14.0, "mean_absolute_difference_in_changes_between_members_as_percent_of_their_mean_size": 19.6}}}, {"quantity": "the mean static electronic polarisability, in Å³", "methods_and_checks": ["ωB97M-V without its VV10 term, in PySCF, with all electrons in x2c-TZVPPall and diffuse functions. The polarisability is the electronic part alone, from the dipole in small static fields. The check that follows covers only the members that are marked as within it. On 16 measured polarisabilities (of hydrides, halides, three metallocenes and OsO4), ωB97M-V is off by a mean of 0.31 Å³ (3.6%), which passes the limit of 6% that was set beforehand, as do its trends."], "members": [{"member": "LaH(OEt)2 (X = H)", "ωB97M-V": 16.8}, {"member": "La(NH2)(OEt)2 (X = NH2, amido)", "ωB97M-V": 17.4}, {"member": "La(OH)(OEt)2 (X = OH, hydroxo)", "ωB97M-V": 16.1}, {"member": "La(OEt)3 (X = OEt, ethoxo)", "ωB97M-V": 20.1}]}]}